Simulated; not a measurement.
{"formula": "La6YMg5", "space_group": "Cmmm", "property": "relaxed structure and formation energy", "method": {"name": "r²SCAN", "program": "dft", "known_error": "On alloys and other crystals with few anions or none in our tests, it missed measured formation enthalpies by 0.05 eV per atom and volumes by 1.5% on average. Its competing phases and elements may have used any of our builds. Put on one zero, their energies agreed within 0.13 meV per atom in nine of ten, but about one magnetic run in fifty ended in another state."}, "notes": ["A learned potential took the relaxation's first steps, and DFT finished it. No distortion of lower symmetry was looked for, except any that an order of spins or orbitals brings, so the crystal may be unstable against one.", "The hull is built from a list of measured and predicted phases of these elements, in the same method. Most of those were relaxed by a learned potential and then loosely by DFT, which in a few left the potential's cell as it was.", "In our tests the cohesive energies of 22 transition metals missed by 0.4 eV per atom on average, and a compound carries its elements' errors in proportion.", "The states at the Fermi level are averaged over about 0.1 eV.", "A label such as La1 counts that element's sites, in the structure's order.", "The formation energy is relative to double hcp La, hcp Y (ferromagnetic in r²SCAN, unlike the real metal; the moments lower that metal by about 40 meV per Y atom) and hcp Mg.", "Our list of phases has no other structure of this formula, so none was compared."], "structure": {"cell": {"a": 5.662, "b": 17.125, "c": 7.971}, "sites": [["La", "4k", 0, 0, 0.2656], ["La", "8n", 0, 0.3291, 0.2541], ["Y", "2b", 0.5, 0, 0], ["Mg", "2c", 0.5, 0, 0.5], ["Mg", "4i", 0, 0.1583, 0], ["Mg", "4j", 0, 0.1667, 0.5]], "relaxed_in": "r²SCAN", "before_relaxation": {"source": "a calculated one from the Alexandria database", "space_group": "Cmmm", "cell": {"a": 5.642, "b": 17.029, "c": 7.95}, "sites": [["La", "4k", 0, 0, 0.263], ["La", "8n", 0, 0.3299, 0.2534], ["Y", "2b", 0.5, 0, 0], ["Mg", "2c", 0.5, 0, 0.5], ["Mg", "4i", 0, 0.1604, 0], ["Mg", "4j", 0, 0.1672, 0.5]]}}, "values": {"formation_energy_eV_per_atom": -0.072, "energy_above_hull_meV_per_atom": 35, "cohesive_energy_eV_per_atom": 3.09, "band_gap_eV": 0.0, "states_at_fermi_level_per_eV_per_atom": 1.04, "unenhanced_sommerfeld_coefficient_mJ_per_K2_per_mol_of_atoms": 2.45, "density_g_per_cm3": 4.49, "volume_Å3_per_atom": 32.2, "magnetic_order": "none", "dimensions_of_bonding": 3, "is_polar": false, "nearest_neighbours_Å": {"La–Mg": 3.39, "La–Y": 3.54}, "neighbours": {"La1": "6 Mg (2 at 3.39, 2 at 3.41 and 2 at 3.44 Å), 2 Y at 3.54 Å and 5 La (1 at 3.74 and 4 at 4.07 Å)", "La2": "7 Mg at 3.40 to 3.56 Å, 1 Y at 3.56 Å and 6 La (3 at 3.92, 1 at 4.05 and 2 at 4.07 Å)", "Y": "8 La (4 at 3.54 and 4 at 3.56 Å) and 6 Mg (4 at 3.92 and 2 at 3.99 Å)", "Mg1": "8 La (4 at 3.39 and 4 at 3.52 Å) and 2 Y at 3.99 Å", "Mg2": "8 La (2 at 3.44, 4 at 3.49 and 2 at 3.56 Å) and 2 Y at 3.92 Å", "Mg3": "8 La (2 at 3.40, 2 at 3.41 and 4 at 3.44 Å) [cube]"}, "shortest_distances_of_other_pairs_Å": {"Mg–Mg": 3.99}, "lowest_mixture_of_other_formulas": [{"formula": "LaMg", "space_group": "Pm-3m", "share_of_atoms": 0.778, "formation_energy_eV_per_atom": -0.125, "structure_is_from": "the Materials Project"}, {"formula": "La4Mg", "space_group": "I4/mmm", "share_of_atoms": 0.139, "formation_energy_eV_per_atom": -0.065, "structure_is_from": "the Materials Project"}, {"formula": "Y", "share_of_atoms": 0.083}], "energy_above_that_mixture_meV_per_atom": 35}, "notes_on_the_results": {"notes": ["No lower state came from starting with parallel or opposed spins. The first, coarse run had moments, which died in the relaxation."]}, "run_times": {"relaxation_and_ground_state": ["The learned potential PET-MAD, first guess at the structure, which DFT may not use (12 atoms): 13 s on 4 vCPUs (AMD EPYC).", "r²SCAN single point, 4 runs (12 atoms): from 18 s (120 k-points, light settings) to 37 s (24 k-points, spin-polarised) on 4 vCPUs (AMD EPYC), summing to 1.9 min.", "r²SCAN single point, 14 runs (spin-polarised, light settings): from 16 s (12 atoms, 120 k-points) to 50 s (24 atoms, 60 k-points) on 16 vCPUs (AMD EPYC), summing to 6.0 min.", "r²SCAN relaxation, 2 runs (12 atoms, 120 k-points, spin-polarised, 4 steps): 32 to 49 s each on 16 vCPUs (AMD EPYC).", "r²SCAN single point with band energies (12 atoms, 144 k-points, bands at 118 k-points): 20 s on 16 vCPUs (AMD EPYC).", "Together these used 2.2 vCPU-hours."]}}